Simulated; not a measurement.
{"series": "Core levels of the products of the adsorption of the methylchlorosilanes on Ir(111), with a quarter layer of O in fcc hollows (2×2)", "what_changes": "the number of Cl", "about": "These values are gathered from the members' own records, and the series may have further members that aren't given here. A pair of members is compared in the methods that have both. The methods disagree on it if two put it in opposite orders, each by more than any stated margin, and it's otherwise too close to tell if one is within that margin. Signs are counted likewise. A percentage is null where the mean size is within the margin. Agreement between methods doesn't show that they're right.", "quantities": [{"quantity": "Si 2p3/2 binding energy from the Fermi level, in eV", "methods_and_checks": ["Plane-wave PAW DFT in VASP 6.6.1, as the difference of total energies with and without a core hole, corrected on a surface for the hole's periodic images. Each functional takes the same structure, which r²SCAN+rVV10 in our DFT code relaxed, mostly from a learned potential's proposal. Each element's binding energies are tied to one measured line, so the functionals' agreement on their size shows little, and it's their changes between members that test them. The runs have a frozen core, and on our test molecules r²SCAN's 2p shifts of Al, Si, P and S were on average 6 to 7% larger than all-electron PySCF's, by up to 0.6 eV, and some metals' were off by as large a share or more. A small shift whose initial- and final-state parts nearly cancel can be off by a larger one. A member with unlike atoms of an element gives the sort that its note names. Unless the quantity names an element, that atom can be of another element from one member to the next, as the one that binds comes first. Outside metals each face has its own zero, its vacuum level, so a change of binding energy between faces includes that of their potentials, and spectra wouldn't show it as it stands. Members can differ in their site and coverage, and their own records have the known errors."], "members": [{"member": "SiMe3Cl", "note": "2p3/2 of Si in C3H9Si, bonded to 3 C, and to O of the surface; its sort is unchecked against measurements", "r²SCAN": 100.13, "RPBE": 100.21, "PBEsol": 100.14}, {"member": "SiMe2Cl2", "note": "2p3/2 of Si in C2H6ClSi, bonded to 2 C and Cl, and to O of the surface; its sort is unchecked against measurements", "r²SCAN": 100.65, "RPBE": 100.66, "PBEsol": 100.62}, {"member": "SiMeCl3", "note": "2p3/2 of Si in CH3Cl2Si, bonded to C and 2 Cl, and to O of the surface; its sort is unchecked against measurements", "r²SCAN": 101.39, "RPBE": 101.34, "PBEsol": 101.3}, {"member": "SiCl4", "note": "2p3/2 of Si in Cl3Si, bonded to 3 Cl, and to O of the surface; its sort is unchecked against measurements", "r²SCAN": 102.15, "RPBE": 102.03, "PBEsol": 101.98}], "agreement": {"margin": 0.1, "all methods": {"on_each_member's_sign": {"agree": 4, "disagree": 0}, "on_each_pair's_order": {"agree": 6, "disagree": 0}}, "RPBE against r²SCAN": {"on_each_member's_sign": {"agree": 4, "disagree": 0}, "on_each_pair's_order": {"agree": 6, "disagree": 0}, "mean_difference": -0.02, "mean_absolute_difference_as_percent_of_the_mean_size": 0.1, "mean_absolute_difference_in_changes_between_members_as_percent_of_their_mean_size": 9.7}, "PBEsol against r²SCAN": {"on_each_member's_sign": {"agree": 4, "disagree": 0}, "on_each_pair's_order": {"agree": 6, "disagree": 0}, "mean_difference": -0.07, "mean_absolute_difference_as_percent_of_the_mean_size": 0.1, "mean_absolute_difference_in_changes_between_members_as_percent_of_their_mean_size": 8.8}}}, {"quantity": "shift of the named atom's line from the free molecule's, in eV", "methods_and_checks": ["Plane-wave PAW DFT in VASP 6.6.1, as the difference of total energies with and without a core hole, corrected on a surface for the hole's periodic images. Each functional takes the same structure, which r²SCAN+rVV10 in our DFT code relaxed, mostly from a learned potential's proposal. Each element's binding energies are tied to one measured line, so the functionals' agreement on their size shows little, and it's their changes between members that test them. The runs have a frozen core, and on our test molecules r²SCAN's 2p shifts of Al, Si, P and S were on average 6 to 7% larger than all-electron PySCF's, by up to 0.6 eV, and some metals' were off by as large a share or more. A small shift whose initial- and final-state parts nearly cancel can be off by a larger one. A member with unlike atoms of an element gives the sort that its note names. Unless the quantity names an element, that atom can be of another element from one member to the next, as the one that binds comes first. Outside metals each face has its own zero, its vacuum level, so a change of binding energy between faces includes that of their potentials, and spectra wouldn't show it as it stands. Members can differ in their site and coverage, and their own records have the known errors."], "members": [{"member": "SiMe3Cl", "note": "2p3/2 of Si in C3H9Si, bonded to 3 C, and to O of the surface; counted from free SiMe3Cl's Si bonded to 3 C and Cl; its sort is unchecked against measurements", "r²SCAN": -1.07, "RPBE": -1.13, "PBEsol": -1.02}, {"member": "SiMe2Cl2", "note": "2p3/2 of Si in C2H6ClSi, bonded to 2 C and Cl, and to O of the surface; counted from free SiMe2Cl2's Si bonded to 2 C and 2 Cl; its sort is unchecked against measurements", "r²SCAN": -1.7, "RPBE": -1.77, "PBEsol": -1.62}, {"member": "SiMeCl3", "note": "2p3/2 of Si in CH3Cl2Si, bonded to C and 2 Cl, and to O of the surface; counted from free SiMeCl3's Si bonded to C and 3 Cl; its sort is unchecked against measurements", "r²SCAN": -2.05, "RPBE": -2.12, "PBEsol": -1.97}, {"member": "SiCl4", "note": "2p3/2 of Si in Cl3Si, bonded to 3 Cl, and to O of the surface; counted from free SiCl4's Si bonded to 4 Cl; its sort is unchecked against measurements", "r²SCAN": -2.34, "RPBE": -2.42, "PBEsol": -2.27}], "agreement": {"margin": 0.1, "all methods": {"on_each_member's_sign": {"agree": 4, "disagree": 0}, "on_each_pair's_order": {"agree": 6, "disagree": 0}}, "RPBE against r²SCAN": {"on_each_member's_sign": {"agree": 4, "disagree": 0}, "on_each_pair's_order": {"agree": 6, "disagree": 0}, "mean_difference": -0.07, "mean_absolute_difference_as_percent_of_the_mean_size": 3.9, "mean_absolute_difference_in_changes_between_members_as_percent_of_their_mean_size": 1.4}, "PBEsol against r²SCAN": {"on_each_member's_sign": {"agree": 4, "disagree": 0}, "on_each_pair's_order": {"agree": 6, "disagree": 0}, "mean_difference": 0.07, "mean_absolute_difference_as_percent_of_the_mean_size": 3.9, "mean_absolute_difference_in_changes_between_members_as_percent_of_their_mean_size": 2.4}}}, {"quantity": "Cl 2p3/2 binding energy from the Fermi level, in eV", "methods_and_checks": ["Plane-wave PAW DFT in VASP 6.6.1, as the difference of total energies with and without a core hole, corrected on a surface for the hole's periodic images. Each functional takes the same structure, which r²SCAN+rVV10 in our DFT code relaxed, mostly from a learned potential's proposal. Each element's binding energies are tied to one measured line, so the functionals' agreement on their size shows little, and it's their changes between members that test them. The runs have a frozen core, and on our test molecules r²SCAN's 2p shifts of Al, Si, P and S were on average 6 to 7% larger than all-electron PySCF's, by up to 0.6 eV, and some metals' were off by as large a share or more. A small shift whose initial- and final-state parts nearly cancel can be off by a larger one. A member with unlike atoms of an element gives the sort that its note names. Unless the quantity names an element, that atom can be of another element from one member to the next, as the one that binds comes first. Outside metals each face has its own zero, its vacuum level, so a change of binding energy between faces includes that of their potentials, and spectra wouldn't show it as it stands. Members can differ in their site and coverage, and their own records have the known errors."], "members": [{"member": "SiMe3Cl", "note": "2p3/2 of Cl, bonded to Ir of the surface; its sort is unchecked against measurements", "r²SCAN": 197.03, "RPBE": 197.17, "PBEsol": 197.21}, {"member": "SiMe2Cl2", "note": "2p3/2 of Cl, bonded to 2 Ir of the surface; its sort is unchecked against measurements", "r²SCAN": 198.14, "RPBE": 198.24, "PBEsol": 198.29}, {"member": "SiMeCl3", "note": "2p3/2 of Cl, bonded to 2 Ir of the surface; its sort is unchecked against measurements", "r²SCAN": 198.08, "RPBE": 198.19, "PBEsol": 198.24}, {"member": "SiCl4", "note": "2p3/2 of Cl, bonded to 2 Ir of the surface; its sort is unchecked against measurements", "r²SCAN": 198.08, "RPBE": 198.19, "PBEsol": 198.24}], "agreement": {"margin": 0.1, "all methods": {"on_each_member's_sign": {"agree": 4, "disagree": 0}, "on_each_pair's_order": {"agree": 3, "disagree": 0, "too_close_to_tell": 3}}, "RPBE against r²SCAN": {"on_each_member's_sign": {"agree": 4, "disagree": 0}, "on_each_pair's_order": {"agree": 3, "disagree": 0, "too_close_to_tell": 3}, "mean_difference": 0.115, "mean_absolute_difference_as_percent_of_the_mean_size": 0.1, "mean_absolute_difference_in_changes_between_members_as_percent_of_their_mean_size": 3.6}, "PBEsol against r²SCAN": {"on_each_member's_sign": {"agree": 4, "disagree": 0}, "on_each_pair's_order": {"agree": 3, "disagree": 0, "too_close_to_tell": 3}, "mean_difference": 0.163, "mean_absolute_difference_as_percent_of_the_mean_size": 0.1, "mean_absolute_difference_in_changes_between_members_as_percent_of_their_mean_size": 2.7}}}, {"quantity": "C 1s binding energy from the Fermi level, in eV", "methods_and_checks": ["Plane-wave PAW DFT in VASP 6.6.1, as the difference of total energies with and without a core hole, corrected on a surface for the hole's periodic images. Each functional takes the same structure, which r²SCAN+rVV10 in our DFT code relaxed, mostly from a learned potential's proposal. Each element's binding energies are tied to one measured line, so the functionals' agreement on their size shows little, and it's their changes between members that test them. The runs have a frozen core, and on our test molecules r²SCAN's 2p shifts of Al, Si, P and S were on average 6 to 7% larger than all-electron PySCF's, by up to 0.6 eV, and some metals' were off by as large a share or more. A small shift whose initial- and final-state parts nearly cancel can be off by a larger one. A member with unlike atoms of an element gives the sort that its note names. Unless the quantity names an element, that atom can be of another element from one member to the next, as the one that binds comes first. Outside metals each face has its own zero, its vacuum level, so a change of binding energy between faces includes that of their potentials, and spectra wouldn't show it as it stands. Members can differ in their site and coverage, and their own records have the known errors."], "members": [{"member": "SiMe3Cl", "note": "1s of C in C3H9Si, bonded to 3 H and Si; its sort is unchecked against measurements", "r²SCAN": 283.32, "RPBE": 283.49, "PBEsol": 283.38}, {"member": "SiMe2Cl2", "note": "1s of C in C2H6ClSi, bonded to 3 H and Si; its sort is unchecked against measurements", "r²SCAN": 283.58, "RPBE": 283.73, "PBEsol": 283.66}, {"member": "SiMeCl3", "note": "1s of C in CH3Cl2Si, bonded to 3 H and Si; its sort is unchecked against measurements", "r²SCAN": 283.72, "RPBE": 283.86, "PBEsol": 283.81}], "agreement": {"margin": 0.1, "all methods": {"on_each_member's_sign": {"agree": 3, "disagree": 0}, "on_each_pair's_order": {"agree": 3, "disagree": 0}}, "RPBE against r²SCAN": {"on_each_member's_sign": {"agree": 3, "disagree": 0}, "on_each_pair's_order": {"agree": 3, "disagree": 0}, "mean_difference": 0.153, "mean_absolute_difference_as_percent_of_the_mean_size": 0.1, "mean_absolute_difference_in_changes_between_members_as_percent_of_their_mean_size": 7.5}, "PBEsol against r²SCAN": {"on_each_member's_sign": {"agree": 3, "disagree": 0}, "on_each_pair's_order": {"agree": 3, "disagree": 0}, "mean_difference": 0.0767, "mean_absolute_difference_as_percent_of_the_mean_size": 0.0, "mean_absolute_difference_in_changes_between_members_as_percent_of_their_mean_size": 7.5}}}, {"quantity": "shift from the substrate's own line, of a surface atom that the species has changed, in eV", "methods_and_checks": ["Plane-wave PAW DFT in VASP 6.6.1, as the difference of total energies with and without a core hole, corrected on a surface for the hole's periodic images. Each functional takes the same structure, which r²SCAN+rVV10 in our DFT code relaxed, mostly from a learned potential's proposal. Each element's binding energies are tied to one measured line, so the functionals' agreement on their size shows little, and it's their changes between members that test them. The runs have a frozen core, and on our test molecules r²SCAN's 2p shifts of Al, Si, P and S were on average 6 to 7% larger than all-electron PySCF's, by up to 0.6 eV, and some metals' were off by as large a share or more. A small shift whose initial- and final-state parts nearly cancel can be off by a larger one. A member with unlike atoms of an element gives the sort that its note names. Unless the quantity names an element, that atom can be of another element from one member to the next, as the one that binds comes first. Outside metals each face has its own zero, its vacuum level, so a change of binding energy between faces includes that of their potentials, and spectra wouldn't show it as it stands. Members can differ in their site and coverage, and their own records have the known errors."], "members": [{"member": "SiMe3Cl", "note": "4f7/2 of surface Ir bonded to 9 Ir, and to Cl of the species; its sort is unchecked against measurements", "r²SCAN": -0.25, "RPBE": -0.24, "PBEsol": -0.22}, {"member": "SiMe2Cl2", "note": "4f7/2 of surface Ir bonded to 9 Ir, and to Cl of the species; its sort is unchecked against measurements", "r²SCAN": -0.38, "RPBE": -0.38, "PBEsol": -0.36}, {"member": "SiMeCl3", "note": "4f7/2 of surface Ir bonded to 9 Ir, and to Cl of the species; its sort is unchecked against measurements", "r²SCAN": -0.38, "RPBE": -0.38, "PBEsol": -0.36}, {"member": "SiCl4", "note": "4f7/2 of surface Ir bonded to 9 Ir, and to Cl of the species; its sort is unchecked against measurements", "r²SCAN": -0.42, "RPBE": -0.41, "PBEsol": -0.39}], "agreement": {"margin": 0.1, "all methods": {"on_each_member's_sign": {"agree": 4, "disagree": 0}, "on_each_pair's_order": {"agree": 3, "disagree": 0, "too_close_to_tell": 3}}, "RPBE against r²SCAN": {"on_each_member's_sign": {"agree": 4, "disagree": 0}, "on_each_pair's_order": {"agree": 3, "disagree": 0, "too_close_to_tell": 3}, "mean_difference": 0.005, "mean_absolute_difference_as_percent_of_the_mean_size": 1.4, "mean_absolute_difference_in_changes_between_members_as_percent_of_their_mean_size": null}, "PBEsol against r²SCAN": {"on_each_member's_sign": {"agree": 4, "disagree": 0}, "on_each_pair's_order": {"agree": 3, "disagree": 0, "too_close_to_tell": 3}, "mean_difference": 0.025, "mean_absolute_difference_as_percent_of_the_mean_size": 7.0, "mean_absolute_difference_in_changes_between_members_as_percent_of_their_mean_size": null}}}]}